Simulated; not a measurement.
{"formula": "NbMnRuAl", "space_group": "F-43m", "property": "relaxed structure and formation energy", "method": {"name": "r²SCAN", "program": "dft", "known_error": "On magnetic metals in our tests, it missed measured formation enthalpies by 0.08 eV per atom and volumes by 2% on average. Its competing phases and elements may have used any of our builds. Put on one zero, their energies agreed within 0.13 meV per atom in nine of ten, but about one magnetic run in fifty ended in another state."}, "notes": ["A learned potential took the relaxation's first steps, and DFT finished it. No distortion of lower symmetry was looked for, except any that an order of spins or orbitals brings, so the crystal may be unstable against one.", "The hull is built from a list of measured and predicted phases of these elements, in the same method. Most of those were relaxed by a learned potential and then loosely by DFT, which in a few left the potential's cell as it was.", "In our tests the cohesive energies of 22 transition metals missed by 0.4 eV per atom on average, and a compound carries its elements' errors in proportion.", "The states at the Fermi level are averaged over about 0.1 eV.", "Our list of phases has no other structure of this formula, so none was compared.", "r²SCAN can give a metal moments that are too large, or that the real one lacks, and can choose the wrong order."], "caution": "Some of these results are doubtful; see the notes after them.", "values": {"formation_energy_eV_per_atom": -0.428, "energy_above_hull_meV_per_atom": 63, "cohesive_energy_eV_per_atom": 5.31, "band_gap_eV": 0.0, "states_at_fermi_level_per_eV_per_atom": 0.48, "unenhanced_sommerfeld_coefficient_mJ_per_K2_per_mol_of_atoms": 1.13, "density_g_per_cm3": 7.75, "volume_Å3_per_atom": 14.78, "magnetic_order": "antiferromagnetic", "kind_of_order_is_decided_in_this_method": true, "net_moment_μB_per_formula_unit": 0.0, "dimensions_of_bonding": 3, "is_polar": false, "nearest_neighbours_Å": {"Mn–Al": 2.68, "Nb–Mn": 2.68, "Nb–Ru": 2.68}, "neighbours": {"Nb": "4 Mn at 2.68 Å, 4 Ru at 2.68 Å and 6 Al at 3.09 Å", "Mn": "4 Al at 2.68 Å, 4 Nb at 2.68 Å and 6 Ru at 3.09 Å", "Ru": "4 Nb at 2.68 Å, 4 Al at 2.68 Å and 6 Mn at 3.09 Å", "Al": "4 Mn at 2.68 Å, 4 Ru at 2.68 Å and 6 Nb at 3.09 Å"}, "lowest_mixture_of_other_formulas": [{"formula": "Mn2NbAl", "space_group": "Fm-3m", "share_of_atoms": 0.5, "formation_energy_eV_per_atom": -0.233, "structure_is_from": "the Materials Project"}, {"formula": "Ru2NbAl", "space_group": "Fm-3m", "share_of_atoms": 0.5, "formation_energy_eV_per_atom": -0.749, "structure_is_from": "the Materials Project"}], "energy_above_that_mixture_meV_per_atom": 63}, "structure": {"cell": {"a": 6.183}, "sites": [["Nb", "4a", 0, 0, 0], ["Mn", "4c", 0.25, 0.25, 0.25], ["Ru", "4d", 0.75, 0.75, 0.75], ["Al", "4b", 0.5, 0.5, 0.5]], "relaxed_in": "r²SCAN", "before_relaxation": {"source": "a calculated one from the Open Quantum Materials Database", "space_group": "F-43m", "cell": {"a": 6.102}, "sites": [["Nb", "4a", 0, 0, 0], ["Mn", "4c", 0.25, 0.25, 0.25], ["Ru", "4d", 0.75, 0.75, 0.75], ["Al", "4b", 0.5, 0.5, 0.5]]}}, "notes_on_the_results": {"notes": ["The formation energy is relative to bcc Nb, antiferromagnetic δ-Mn (lower in r²SCAN than its usual form), hcp Ru and fcc Al.", "In its magnetic order, a distortion strains the crystal by up to 0.8%, which is averaged out in the structure that is given."]}, "run_times": {"relaxation_and_ground_state": ["The learned potential PET-OMat, first guess at the structure, which DFT may not use (4 atoms): 11 s on 4 vCPUs (AMD EPYC).", "r²SCAN single point, 5 runs (4 atoms, spin-polarised): from 6 s (6×6×6 k-mesh) to 17 s (864 k-points, light settings) on 4 vCPUs (AMD EPYC), summing to 58 s.", "r²SCAN relaxation, 3 runs (4 atoms, 9×9×9 k-mesh, spin-polarised): from 12 s (4 steps) to 15 s (5 steps) on 4 vCPUs (AMD EPYC), summing to 42 s.", "r²SCAN relaxation, 5 runs (spin-polarised): from 11 s (4 atoms, 16×16×16 k-mesh, 4 steps) to 46 s (16 atoms, 200 k-points, 7 steps) on 16 vCPUs (AMD EPYC), summing to 1.8 min.", "r²SCAN single point, 11 runs: from 4 s (4 atoms, 9×9×9 k-mesh, light settings) to 22 s (8 atoms, 512 k-points, spin-polarised, light settings) on 4 vCPUs (AMD EPYC), summing to 2.9 min.", "r²SCAN single point, 4 runs (spin-polarised): from 19 s (16 atoms, 256 k-points, light settings) to 45 s (16 atoms, 1,024 k-points) on 16 vCPUs (AMD EPYC), summing to 2.0 min.", "r²SCAN single point with band energies (8 atoms, 2,048 k-points, bands at 186 k-points, spin-polarised): 34 s on 16 vCPUs (AMD EPYC).", "Together these used 88 vCPU-minutes."]}}